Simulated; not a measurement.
{"formula": "Sc2Pd4Sn3", "space_group": "P-3m1", "property": "relaxed structure and formation energy", "method": {"name": "r²SCAN", "program": "dft", "known_error": "On alloys and other crystals with few anions or none in our tests, it missed measured formation enthalpies by 0.05 eV per atom and volumes by 1.5% on average. Its competing phases and elements may have used any of our builds. Put on one zero, their energies agreed within 0.13 meV per atom in nine of ten, but about one magnetic run in fifty ended in another state."}, "notes": ["A learned potential took the relaxation's first steps, and DFT finished it. No distortion of lower symmetry was looked for, except any that an order of spins or orbitals brings, so the crystal may be unstable against one.", "The values with spin–orbit coupling rest on a further run, with no atom moved. All the others leave it out.", "The hull is built from a list of measured and predicted phases of these elements, in the same method. Most of those were relaxed by a learned potential and then loosely by DFT, which in a few left the potential's cell as it was.", "In our tests the cohesive energies of 22 transition metals missed by 0.4 eV per atom on average, and a compound carries its elements' errors in proportion.", "The states at the Fermi level are averaged over about 0.1 eV.", "A label such as Pd1 counts that element's sites, in the structure's order.", "The formation energy is relative to hcp Sc (ferromagnetic in r²SCAN, unlike the real metal; the moments lower that metal by about 40 meV per Sc atom), fcc Pd (ferromagnetic in r²SCAN, unlike the real metal; the moments lower that metal by about 10 meV per Pd atom) and grey Sn.", "Our list of phases has no other structure of this formula, so none was compared.", "r²SCAN puts grey tin, the reference for Sn, about 0.1 eV per atom too far below white tin, the metal (against the real difference in Mehl et al., arXiv:2010.07168). So a metal's formation energy can be about 0.1 eV too high for each Sn atom, as our fit to measured intermetallics also finds, with a wide scatter. That changes its energy above the hull only where elemental Sn is a competing phase."], "structure": {"cell": {"a": 4.74, "c": 8.525}, "sites": [["Sc", "2d", "1/3", "2/3", 0.2173], ["Pd", "2c", 0, 0, 0.3277], ["Pd", "2d", "1/3", "2/3", 0.8952], ["Sn", "1a", 0, 0, 0], ["Sn", "2d", "1/3", "2/3", 0.5795]], "relaxed_in": "r²SCAN", "before_relaxation": {"source": "a calculated one from the Alexandria database", "space_group": "P-3m1", "cell": {"a": 4.759, "c": 8.632}, "sites": [["Sc", "2d", "1/3", "2/3", 0.2167], ["Pd", "2c", 0, 0, 0.3287], ["Pd", "2d", "1/3", "2/3", 0.8967], ["Sn", "1a", 0, 0, 0], ["Sn", "2d", "1/3", "2/3", 0.581]]}}, "values": {"formation_energy_eV_per_atom": -0.687, "energy_above_hull_meV_per_atom": 113, "cohesive_energy_eV_per_atom": 4.49, "band_gap_eV": 0.0, "states_at_fermi_level_per_eV_per_atom": 0.44, "unenhanced_sommerfeld_coefficient_mJ_per_K2_per_mol_of_atoms": 1.04, "density_g_per_cm3": 8.73, "volume_Å3_per_atom": 18.43, "magnetic_order": "none", "formation_energy_with_spin_orbit_eV_per_atom": -0.681, "band_gap_with_spin_orbit_eV": 0.0, "states_at_fermi_level_with_spin_orbit_per_eV_per_atom": 0.44, "dimensions_of_bonding": 3, "is_polar": false, "nearest_neighbours_Å": {"Pd–Sn": 2.69, "Sc–Pd": 2.75}, "neighbours": {"Sc": "7 Pd (1 at 2.75, 3 at 2.89 and 3 at 2.90 Å) and 7 Sn (1 at 3.09, 3 at 3.24 and 3 at 3.30 Å)", "Pd1": "4 Sn (1 at 2.79 and 3 at 2.85 Å), 3 Sc at 2.89 Å and 1 Pd at 2.94 Å", "Pd2": "4 Sn (1 at 2.69 and 3 at 2.88 Å), 4 Sc (1 at 2.75 and 3 at 2.90 Å) and 6 Pd (3 at 3.27 and 3 at 3.33 Å)", "Sn1": "8 Pd (2 at 2.79 and 6 at 2.88 Å) and 6 Sc at 3.30 Å", "Sn2": "4 Pd (1 at 2.69 and 3 at 2.85 Å), 3 Sn at 3.05 Å and 4 Sc (1 at 3.09 and 3 at 3.24 Å)"}, "lowest_mixture_of_other_formulas": [{"formula": "Sc2Pd3Sn2", "space_group": "R3m", "share_of_atoms": 0.778, "formation_energy_eV_per_atom": -0.884, "structure_is_by_analogy": true}, {"formula": "PdSn", "space_group": "Pnma", "share_of_atoms": 0.222, "formation_energy_eV_per_atom": -0.503, "structure_is_from": "the Materials Project"}], "energy_above_that_mixture_meV_per_atom": 113}, "notes_on_the_results": {"notes": ["No lower state came from starting with parallel or opposed spins."]}, "run_times": {"relaxation_and_ground_state": ["The learned potential PET-MAD, first guess at the structure, which DFT may not use (9 atoms): 13 s on 4 vCPUs (AMD EPYC).", "r²SCAN single point, 8 runs (9 atoms): from 10 s (256 k-points, light settings) to 23 s (648 k-points) on 4 vCPUs (Intel Xeon), summing to 2.3 min.", "r²SCAN single point, 4 runs (18 atoms, 128 k-points, spin-polarised, light settings): 8 to 14 s each on 16 vCPUs (AMD EPYC), summing to 44 s.", "r²SCAN relaxation (9 atoms, 288 k-points, 7 steps): 18 s on 16 vCPUs (Intel Xeon).", "r²SCAN single point with band energies (9 atoms, 375 k-points, bands at 161 k-points): 8 s on 16 vCPUs (AMD EPYC).", "r²SCAN single point with density of states (9 atoms, 144 k-points, 1,152-point k-mesh for the density of states): 25 s on 4 vCPUs (Intel Xeon).", "r²SCAN+SOC single point with density of states (9 atoms, 144 k-points, 1,152-point k-mesh for the density of states): 29 s on 16 vCPUs (Intel Xeon).", "Together these used 38 vCPU-minutes."]}}